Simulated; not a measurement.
{"formula": "Cs3B6H12S4Br", "space_group": "P6_3mc", "property": "Seebeck coefficient against doping and temperature", "of": {"carriers": "holes"}, "method": {"name": "Boltzmann equation at a constant relaxation time, on HSE06's bands with spin–orbit coupling, as our own script fitted them to its levels and r²SCAN's", "program": "The DFT code and BoltzTraP2 26.3.1", "known_error": "In our only tests with gaps over 1 eV in r²SCAN, on three oxides and TiCoSb, whose gaps reach 2.2 eV, it fell short of all 14 measured coefficients, typically by a third."}, "notes": ["BoltzTraP2 interpolated the bands from 18 k-points that symmetry leaves distinct, and misses further points near the edges by about 7 meV.", "Each mass is that of one parabolic band with as many holes and the same conductivity or Seebeck coefficient.", "The values without an axis are for grains of all orientations side by side.", "While one sign of carrier conducts, the coefficient depends on how the relaxation time changes with energy, and not on its length. The second set of values has scattering in proportion to the density of states, which in doped crystals missed measurements by more, nearly always falling short, and sometimes had the wrong sign.", "Doping only moves the Fermi level in the static crystal's bands, which is crude at 10²¹ per cm³. Phonon drag and polarons are left out, and whether the crystal can be so doped or so heated isn't calculated.", "The remaining notes are on the crystal's structure and ground state.", "The gap in r²SCAN is typically 20 to 30% too narrow, by our tests."], "caution": "Some of these results are doubtful; see the notes after them.", "values": {"net_doping_per_cm3": [1e+18, 1e+19, 1e+20, 1e+21], "seebeck_coefficient_microvolt_per_K": {"300 K": [679, 481, 283, 89], "600 K": [755, 556, 358, 163], "900 K": [800, 601, 403, 207]}, "seebeck_coefficient_with_scattering_by_density_of_states_microvolt_per_K": {"300 K": [655, 456, 257, 51], "600 K": [729, 530, 332, 134], "900 K": [782, 584, 386, 192]}, "seebeck_coefficient_by_axis_microvolt_per_K": {"a": {"300 K": [743, 545, 348, 164], "600 K": [804, 606, 407, 209], "900 K": [829, 631, 432, 232]}, "c": {"300 K": [669, 471, 272, 71], "600 K": [741, 542, 344, 147], "900 K": [789, 591, 392, 197]}}, "conductivity_over_relaxation_time_1e18_per_ohm_m_s": {"300 K": [0.0027, 0.027, 0.26, 1.6], "600 K": [0.0011, 0.011, 0.1, 0.84], "900 K": [0.00066, 0.0066, 0.065, 0.57]}, "conductivity_over_relaxation_time_by_axis_1e18_per_ohm_m_s": {"a": {"300 K": [0.00056, 0.0056, 0.055, 0.48], "600 K": [0.00036, 0.0036, 0.035, 0.33], "900 K": [0.00026, 0.0026, 0.026, 0.25]}, "c": {"300 K": [0.007, 0.07, 0.67, 4.0], "600 K": [0.0025, 0.025, 0.24, 1.9], "900 K": [0.0014, 0.014, 0.14, 1.2]}}, "fermi_level_below_the_valence_band_top_eV": {"300 K": [-0.17, -0.11, -0.05, 0.02], "600 K": [-0.4, -0.28, -0.16, -0.03], "900 K": [-0.63, -0.46, -0.28, -0.09]}, "conductivity_mass_in_electron_masses": {"300 K": [10, 10, 11, 17], "600 K": [26, 26, 27, 34], "900 K": [43, 43, 44, 50]}, "seebeck_mass_in_electron_masses": {"300 K": [4.2, 4.2, 4.1, 3.1], "600 K": [3.8, 3.8, 3.8, 3.4], "900 K": [3.6, 3.6, 3.6, 3.4]}, "highest_power_factor_over_relaxation_time_1e10_W_per_m_K2_s": {"300 K": 2.5, "600 K": 2.3, "900 K": 2.4}, "doping_at_that_power_factor_per_cm3": {"300 K": 3e+20, "600 K": 7e+20, "900 K": 1e+21}, "seebeck_coefficient_at_that_power_factor_microvolt_per_K": {"300 K": 197, "600 K": 198, "900 K": 207}, "gap_of_these_bands_eV": 5.96}, "structure": {"cell": {"a": 10.479, "c": 8.735}, "sites": [["Cs", "6c", 0.159, 0.841, 0], ["B", "6c", 0.2349, 0.7651, 0.3727], ["B", "6c", 0.432, 0.568, 0.662], ["H", "6c", 0.4297, 0.5703, 0.8003], ["H", "6c", 0.4939, 0.5061, 0.6113], ["H", "12d", 0.1089, 0.4107, 0.329], ["S", "2b", "1/3", "2/3", 0.2904], ["S", "6c", 0.2311, 0.7689, 0.5925], ["Br", "2a", 0, 0, 0.2528]], "relaxed_in": "r²SCAN", "starting_structure": "a calculated one from the Materials Project"}, "ground_state": {"method": "r²SCAN", "program": "dft", "energy_above_hull_meV_per_atom": 0, "magnetic_order": "none"}, "notes_on_the_results": {"notes": ["The holes are so heavy that they may hop rather than move in bands, which the calculation assumes.", "The bands are r²SCAN's, corrected by a fit to HSE06's own levels at 22 k-points. Near the edges the fit misses a point that is left out of it by about 30 meV, on average.", "The bands have a gap of 5.96 eV, against a gap of 5.39 eV in r²SCAN with spin–orbit coupling.", "Within 0.3 eV of their top, the valence bands have maxima at K (one valley, in one spin–orbit branch), at M (one valley, in one spin–orbit branch), at K (one valley, in one spin–orbit branch, 0.06 eV lower), at M (one valley, in one spin–orbit branch, 0.06 eV lower) and further off at other points. Near the valence band's top the fit misses one of HSE06's own levels by 25 meV, so a valley there may be only the fit's, and the holes' masses and coefficients may be well off. Near the conduction band's bottom the fit misses one of HSE06's own levels by 58 meV. Valleys with a barrier of under 15 meV between them count as one. Where the coupling parts the spins, a valley that is named for a point may lie beside it.", "The highest power factor is sought among the dopings of 10¹⁷ to 10²¹ per cm³ that give the coefficient the carriers' own sign, and leave the Fermi level within 0.5 eV of the gap. At 900 K it is still rising at one of those limits."]}, "run_times": {"this_property": ["r²SCAN+SOC single point with band energies, 3 runs (52 atoms, 3×3×3 k-mesh): from 47 s (bands at 4 k-points) to 4.8 min (bands at 45 k-points) on 16 vCPUs (Intel Xeon), summing to 6.8 min.", "Gaussian-process model of a hybrid's correction to the bands, 3 runs: 1 s each on 4 vCPUs (AMD EPYC), summing to 3 s.", "HSE06+SOC single point with band energies, 2 runs (52 atoms, 2×2×2 k-mesh, bands at 9 k-points, light settings): 13 min each on 32 vCPUs (Intel Xeon).", "BoltzTraP2, band interpolation and Boltzmann transport (52 atoms, 52 bands, 18 irreducible k-points): 4 s on 4 vCPUs (AMD EPYC).", "BoltzTraP2, band interpolation and search for valleys (52 atoms, 52 bands, 18 irreducible k-points): 2 s on 4 vCPUs (AMD EPYC).", "Together these used 16 vCPU-hours."]}}